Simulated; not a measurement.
{"material": "Sr(001) on VB(101) (CrB structure)", "family": "metal films on borides", "design": {"metal": "Sr(001)", "substrate": "VB(101)"}, "interface": "Sr(001) on VB(101) (CrB structure)", "metal_structure": "fcc", "model": "A clean film on a clean face, at 0 K. It is strained to a common cell with at least six of its atoms to a layer, and never to a smaller one or a multiple of that, even where the two lattices match, so it usually meets the face at many different sites. The work of adhesion is the work to part them, or twice the metal's surface energy if that is less. The contact angle follows from it by the Young–Dupré equation.", "method": "r²SCAN+rVV10 with PAW at 450 eV, in the DFT code. The learned potential PET-MAD searched for the face's reconstruction and the film's placing, and DFT relaxed the lowest that it found, with the ceramic's lower half held and the film's outer layers rigid. There is no dipole correction. Each material's crystal and surface energy, and an insulator's band edges, were calculated once beforehand, and aren't among this design's timed runs.", "check_against_measurements": {"summary": "The work of adhesion was compared with published wetting, mostly read at second hand (Samsonov 1973, Passerone 2006 and 2007, and others). Nearly all is of liquid drops, whose works were divided by 0.78, the median ratio of the liquids' measured tensions to the calculated surface energies. On 18 pairs, changes were 1.21 J/m² off, against 1.36 for predicting none. All 18 were calculated to wet fully, though 13 were measured at over 90°, perhaps on oxidised faces. Each value is then twice the metal's surface energy, whatever the substrate. With one disputed pair, Cu on TiB₂, the method is no better than predicting no change. The height is unchecked. Those pairs are all on TiB₂, ZrB₂ and HfB₂, so the other borides are unchecked, as are films of Sb, Bi and compounds.", "properties": {"work of adhesion": {"bar": "missed, with an error in a change of 1.21 J/m² where at most 0.45 was allowed, and 55% of signs right where 80% were needed", "least_change_taken_as_resolved": "1.3 J/m²"}}}, "caution": "Some of these results are doubtful; see the notes after them.", "work_of_adhesion_J_per_m2": 0.84, "work_to_part_J_per_m2": 1.82, "work_to_part_before_sides_relax_J_per_m2": 2.12, "work_to_part_by_PET_MAD_J_per_m2": 1.59, "given_back_as_sides_relax_J_per_m2": {"film": 0.24, "ceramic": 0.06}, "contact_angle_degrees": 0, "metal_surface_energy_J_per_m2": 0.42, "ceramic_surface_energy_mean_of_both_faces_J_per_m2": 3.91, "first_layer_above_highest_ceramic_atom_angstrom": 2.05, "first_layer_to_nearest_ceramic_atom": {"Sr–V": {"least_angstrom": 2.93, "mean_angstrom": 3.03, "film_atoms": 7, "film_atoms_near_the_least": 7, "near_means_within_angstrom": 0.35}, "Sr–B": {"least_angstrom": 2.84, "mean_angstrom": 2.94, "film_atoms": 7, "film_atoms_near_the_least": 7, "near_means_within_angstrom": 0.35}}, "in_the_top_angstrom_of_a_cell_of_the_bare_face": "4 B and 2 V", "area_angstrom2": 135.2, "film_principal_strains": [0.0649, -0.0142], "angle_as_laid_between_film_shortest_in_plane_bond_and_face_shortest_repeat_degrees": 0.0, "k_mesh": [6, 1, 1], "crystals": ["VB is indexed in Cmcm, with a = 3.025 Å, b = 7.993 Å, c = 2.954 Å, as DFT relaxed it. It started from the Crystallography Open Database's entry 2107291, which PET-MAD relaxed first."], "structure_relaxed_by_PET_MAD": {"cell_angstrom": [[4.228, 0.0, 0.0], [0.0, 31.974, 0.0], [0.0, 0.0, 29.84]], "elements": ["V", "V", "V", "V", "V", "V", "V", "V", "B", "B", "B", "B", "B", "B", "B", "B", "V", "V", "V", "V", "V", "V", "V", "V", "B", "B", "B", "B", "B", "B", "B", "B", "V", "V", "V", "V", "V", "V", "V", "V", "B", "B", "B", "B", "B", "B", "B", "B", "V", "V", "V", "V", "V", "V", "V", "V", "B", "B", "B", "B", "B", "B", "B", "B", "V", "V", "V", "V", "B", "B", "B", "B", "V", "V", "V", "V", "B", "B", "B", "B", "V", "V", "V", "V", "V", "V", "V", "V", "B", "B", "B", "B", "B", "B", "B", "B", "V", "V", "V", "V", "V", "V", "V", "V", "B", "B", "B", "B", "B", "B", "B", "B", "V", "V", "V", "V", "V", "V", "V", "V", "B", "B", "B", "B", "B", "B", "B", "B", "Sr", "Sr", "Sr", "Sr", "Sr", "Sr", "Sr", "Sr", "Sr", "Sr", "Sr", "Sr", "Sr", "Sr", "Sr", "Sr", "Sr", "Sr", "Sr", "Sr", "Sr", "Sr", "Sr", "Sr", "Sr", "Sr", "Sr", "Sr"], "positions_angstrom": [[0.553, 5.207, 5.536], [0.553, 13.201, 5.536], [0.553, 21.194, 5.536], [0.553, 29.187, 5.536], [2.667, 6.782, 5.536], [2.667, 14.775, 5.536], [2.667, 22.769, 5.536], [2.667, 30.762, 5.536], [0.595, 7.44, 5.5], [0.595, 15.433, 5.5], [0.595, 23.427, 5.5], [0.595, 31.42, 5.5], [2.708, 4.549, 5.5], [2.708, 12.542, 5.5], [2.708, 20.536, 5.5], [2.708, 28.529, 5.5], [1.637, 1.156, 6.544], [1.637, 9.149, 6.544], [1.637, 17.142, 6.544], [1.637, 25.136, 6.544], [3.752, 2.84, 6.545], [3.752, 10.834, 6.545], [3.752, 18.827, 6.545], [3.752, 26.821, 6.545], [1.644, 3.463, 6.384], [1.644, 11.456, 6.384], [1.644, 19.45, 6.384], [1.644, 27.443, 6.384], [3.758, 0.533, 6.384], [3.758, 8.526, 6.384], [3.758, 16.52, 6.384], [3.758, 24.513, 6.384], [2.731, 5.187, 7.592], [2.731, 13.18, 7.592], [2.731, 21.174, 7.592], [2.731, 29.167, 7.592], [0.617, 6.803, 7.592], [0.617, 14.796, 7.592], [0.617, 22.79, 7.592], [0.617, 30.783, 7.592], [2.738, 7.508, 7.57], [2.738, 15.501, 7.57], [2.738, 23.494, 7.57], [2.738, 31.488, 7.57], [0.624, 4.482, 7.57], [0.624, 12.476, 7.57], [0.624, 20.469, 7.57], [0.624, 28.463, 7.57], [3.812, 1.181, 8.627], [3.812, 9.174, 8.627], [3.812, 17.168, 8.627], [3.812, 25.161, 8.627], [1.698, 2.816, 8.627], [1.698, 10.809, 8.627], [1.698, 18.803, 8.627], [1.698, 26.796, 8.627], [3.812, 3.495, 8.627], [3.812, 11.488, 8.627], [3.812, 19.481, 8.627], [3.812, 27.475, 8.627], [1.698, 0.502, 8.627], [1.698, 8.496, 8.627], [1.698, 16.489, 8.627], [1.698, 24.482, 8.627], [0.674, 5.177, 9.712], [0.672, 13.175, 9.715], [0.665, 21.166, 9.708], [0.665, 29.156, 9.712], [0.674, 7.49, 9.698], [0.675, 15.486, 9.7], [0.668, 23.479, 9.69], [0.673, 31.472, 9.693], [2.788, 6.81, 9.711], [2.787, 14.806, 9.718], [2.78, 22.798, 9.711], [2.787, 30.791, 9.715], [2.786, 4.494, 9.695], [2.788, 12.494, 9.702], [2.779, 20.484, 9.697], [2.776, 28.475, 9.698], [1.763, 1.176, 10.753], [1.762, 9.17, 10.751], [1.76, 17.172, 10.751], [1.752, 25.158, 10.752], [3.876, 2.817, 10.756], [3.874, 10.809, 10.745], [3.873, 18.802, 10.754], [3.864, 26.796, 10.76], [1.746, 3.499, 10.756], [1.748, 11.501, 10.75], [1.743, 19.492, 10.758], [1.734, 27.478, 10.762], [3.86, 0.492, 10.742], [3.863, 8.482, 10.752], [3.861, 16.474, 10.746], [3.848, 24.471, 10.732], [2.854, 5.147, 11.749], [2.851, 13.15, 11.785], [2.83, 21.145, 11.769], [2.822, 29.125, 11.768], [0.753, 6.84, 11.776], [0.747, 14.84, 11.786], [0.727, 22.839, 11.754], [0.75, 30.826, 11.754], [2.858, 7.459, 11.949], [2.857, 15.48, 11.943], [2.833, 23.444, 11.97], [2.857, 31.424, 11.988], [0.739, 4.533, 11.954], [0.737, 12.519, 11.936], [0.721, 20.525, 11.928], [0.706, 28.51, 11.948], [3.943, 1.196, 12.746], [3.936, 9.209, 12.772], [3.934, 17.254, 12.744], [3.926, 25.179, 12.72], [1.828, 2.801, 12.81], [1.814, 10.778, 12.789], [1.826, 18.803, 12.829], [1.812, 26.795, 12.828], [3.911, 3.466, 12.895], [3.901, 11.448, 12.84], [3.908, 19.448, 12.851], [3.903, 27.42, 12.91], [1.803, 0.549, 12.929], [1.802, 8.533, 12.914], [1.782, 16.566, 12.889], [1.787, 24.546, 12.931], [3.3, 38.44, 14.597], [3.944, 34.281, 15.542], [4.137, 29.833, 14.562], [3.989, 25.68, 15.504], [4.423, 21.48, 14.626], [3.305, 15.093, 14.756], [3.849, 43.057, 15.529], [1.713, 40.88, 18.365], [1.73, 36.6, 18.371], [1.835, 31.912, 18.339], [1.843, 27.664, 18.403], [1.892, 22.949, 18.325], [1.745, 18.361, 17.674], [1.674, 13.658, 18.369], [3.901, 38.852, 21.307], [3.901, 34.284, 21.307], [3.901, 29.716, 21.307], [3.901, 25.149, 21.307], [3.901, 20.581, 21.307], [3.901, 16.013, 21.307], [3.901, 43.419, 21.307], [1.787, 41.135, 24.34], [1.787, 36.568, 24.34], [1.787, 32.0, 24.34], [1.787, 27.432, 24.34], [1.787, 22.865, 24.34], [1.787, 18.297, 24.34], [1.787, 13.73, 24.34]]}, "structure_relaxed_by_DFT": {"cell_angstrom": [[4.228, 0.0, 0.0], [0.0, 31.974, 0.0], [0.0, 0.0, 29.84]], "elements": ["V", "V", "V", "V", "V", "V", "V", "V", "B", "B", "B", "B", "B", "B", "B", "B", "V", "V", "V", "V", "V", "V", "V", "V", "B", "B", "B", "B", "B", "B", "B", "B", "V", "V", "V", "V", "V", "V", "V", "V", "B", "B", "B", "B", "B", "B", "B", "B", "V", "V", "V", "V", "V", "V", "V", "V", "B", "B", "B", "B", "B", "B", "B", "B", "V", "V", "V", "V", "B", "B", "B", "B", "V", "V", "V", "V", "B", "B", "B", "B", "V", "V", "V", "V", "V", "V", "V", "V", "B", "B", "B", "B", "B", "B", "B", "B", "V", "V", "V", "V", "V", "V", "V", "V", "B", "B", "B", "B", "B", "B", "B", "B", "V", "V", "V", "V", "V", "V", "V", "V", "B", "B", "B", "B", "B", "B", "B", "B", "Sr", "Sr", "Sr", "Sr", "Sr", "Sr", "Sr", "Sr", "Sr", "Sr", "Sr", "Sr", "Sr", "Sr", "Sr", "Sr", "Sr", "Sr", "Sr", "Sr", "Sr", "Sr", "Sr", "Sr", "Sr", "Sr", "Sr", "Sr"], "positions_angstrom": [[0.553, 5.207, 5.536], [0.553, 13.201, 5.536], [0.553, 21.194, 5.536], [0.553, 29.187, 5.536], [2.667, 6.782, 5.536], [2.667, 14.775, 5.536], [2.667, 22.769, 5.536], [2.667, 30.762, 5.536], [0.595, 7.44, 5.5], [0.595, 15.433, 5.5], [0.595, 23.427, 5.5], [0.595, 31.42, 5.5], [2.708, 4.549, 5.5], [2.708, 12.542, 5.5], [2.708, 20.536, 5.5], [2.708, 28.529, 5.5], [1.637, 1.156, 6.544], [1.637, 9.149, 6.544], [1.637, 17.142, 6.544], [1.637, 25.136, 6.544], [3.752, 2.84, 6.545], [3.752, 10.834, 6.545], [3.752, 18.827, 6.545], [3.752, 26.821, 6.545], [1.644, 3.463, 6.384], [1.644, 11.456, 6.384], [1.644, 19.45, 6.384], [1.644, 27.443, 6.384], [3.758, 0.533, 6.384], [3.758, 8.526, 6.384], [3.758, 16.52, 6.384], [3.758, 24.513, 6.384], [2.731, 5.187, 7.592], [2.731, 13.18, 7.592], [2.731, 21.174, 7.592], [2.731, 29.167, 7.592], [0.617, 6.803, 7.592], [0.617, 14.796, 7.592], [0.617, 22.79, 7.592], [0.617, 30.783, 7.592], [2.738, 7.508, 7.57], [2.738, 15.501, 7.57], [2.738, 23.494, 7.57], [2.738, 31.488, 7.57], [0.624, 4.482, 7.57], [0.624, 12.476, 7.57], [0.624, 20.469, 7.57], [0.624, 28.463, 7.57], [3.812, 1.181, 8.627], [3.812, 9.174, 8.627], [3.812, 17.168, 8.627], [3.812, 25.161, 8.627], [1.698, 2.816, 8.627], [1.698, 10.809, 8.627], [1.698, 18.803, 8.627], [1.698, 26.796, 8.627], [3.812, 3.495, 8.627], [3.812, 11.488, 8.627], [3.812, 19.481, 8.627], [3.812, 27.475, 8.627], [1.698, 0.502, 8.627], [1.698, 8.496, 8.627], [1.698, 16.489, 8.627], [1.698, 24.482, 8.627], [0.665, 5.173, 9.709], [0.669, 13.168, 9.704], [0.667, 21.156, 9.705], [0.667, 29.152, 9.71], [0.668, 7.496, 9.698], [0.663, 15.492, 9.697], [0.674, 23.478, 9.69], [0.668, 31.476, 9.69], [2.782, 6.817, 9.71], [2.778, 14.812, 9.705], [2.787, 22.799, 9.704], [2.781, 30.796, 9.71], [2.777, 4.49, 9.692], [2.782, 12.484, 9.684], [2.778, 20.473, 9.687], [2.779, 28.471, 9.699], [1.754, 1.183, 10.738], [1.758, 9.181, 10.741], [1.747, 17.176, 10.743], [1.765, 25.158, 10.74], [3.864, 2.807, 10.738], [3.871, 10.804, 10.737], [3.865, 18.794, 10.736], [3.872, 26.784, 10.739], [1.735, 3.497, 10.748], [1.742, 11.497, 10.741], [1.738, 19.479, 10.74], [1.739, 27.475, 10.753], [3.854, 0.493, 10.734], [3.857, 8.488, 10.746], [3.846, 16.484, 10.746], [3.864, 24.464, 10.731], [2.823, 5.141, 11.738], [2.841, 13.138, 11.719], [2.822, 21.117, 11.724], [2.82, 29.115, 11.77], [0.726, 6.856, 11.774], [0.702, 14.858, 11.769], [0.748, 22.837, 11.755], [0.728, 30.835, 11.74], [2.836, 7.458, 11.963], [2.811, 15.462, 11.937], [2.859, 23.429, 11.963], [2.838, 31.412, 12.005], [0.705, 4.555, 11.976], [0.731, 12.561, 11.978], [0.706, 20.536, 11.967], [0.703, 28.518, 11.956], [3.945, 1.21, 12.736], [3.942, 9.22, 12.757], [3.914, 17.195, 12.78], [3.967, 25.182, 12.731], [1.81, 2.816, 12.8], [1.83, 10.813, 12.796], [1.83, 18.809, 12.787], [1.819, 26.787, 12.8], [3.887, 3.456, 12.884], [3.91, 11.464, 12.871], [3.92, 19.415, 12.883], [3.897, 27.412, 12.883], [1.806, 0.566, 12.918], [1.802, 8.567, 12.904], [1.772, 16.563, 12.905], [1.842, 24.531, 12.925], [3.026, 38.306, 14.608], [3.603, 34.142, 15.551], [4.493, 29.759, 14.587], [3.346, 25.824, 15.523], [3.569, 21.905, 14.479], [2.601, 14.206, 14.483], [3.921, 42.591, 15.585], [1.617, 40.622, 18.421], [1.432, 36.397, 18.335], [1.633, 31.692, 18.326], [1.418, 27.47, 18.456], [1.47, 22.863, 18.205], [0.898, 17.729, 15.71], [1.477, 13.354, 18.287], [3.638, 38.609, 21.234], [3.638, 34.041, 21.234], [3.638, 29.473, 21.234], [3.638, 24.906, 21.234], [3.638, 20.338, 21.234], [3.638, 15.77, 21.234], [3.638, 43.176, 21.234], [1.524, 40.892, 24.267], [1.524, 36.325, 24.267], [1.524, 31.757, 24.267], [1.524, 27.19, 24.267], [1.524, 22.622, 24.267], [1.524, 18.054, 24.267], [1.524, 13.487, 24.267]]}, "work_of_adhesion_is_capped": "The calculated work to part is larger than the metal's own work of cohesion, so the work of adhesion is the latter. The work to part is the interface's, and a margin of under about 0.1 J/m² doesn't settle which would break first.", "notes_on_the_results": {"warnings": ["The first layer's atoms have moved sideways against one another by 1.1 Å in rms, so that layer has turned or rearranged under the rest of the film, and the results are for that structure. In PET-MAD this placing takes 1.59 J/m² to part, against a median of 1.63 for all 16."]}, "run_times": ["search of a film's placings with PET-MAD (156 atoms): 165 s on 16 vCPUs (AMD EPYC).", "r²SCAN+rVV10 relaxation of a slab, 5 runs (28 to 156 atoms): 19 to 2,532 s each on 16 vCPUs (AMD EPYC, Intel Xeon)."]}